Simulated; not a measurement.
{"formula": "FrLi2P", "space_group": "Pmmn", "property": "refractive index and optical absorption", "method": {"name": "r²SCAN+rVV10 by independent particles, moved to HSE06's gap, without excitons, local fields, phonons or spin–orbit coupling", "program": "dft", "known_error": "In our tests on 54 crystals with direct gaps over 1.2 eV, it missed the refractive index measured below the gap by 3% on average, while Abbe numbers were about a quarter too high, and absorption near the edge was often only half the measured."}, "notes": ["The onsets share the error of HSE06's gap. In our tests on 150 semiconductors to which it gave 1 to 4 eV, HSE06 missed the measured gap by 0.3 eV on average, and was up to about 1 eV too narrow in ionic ones.", "The remaining notes are on the crystal's structure and ground state.", "Nearly all the compounds of Fr from which the hull is built are copies of like elements' compounds, so a missing competing phase is likelier than usual."], "caution": "The crystal's structure or ground state is in some doubt; see the notes after the results.", "structure": {"origin_choice": 2, "cell": {"a": 4.362, "b": 6.903, "c": 6.741}, "sites": [["Fr", "2a", 0.25, 0.25, 0.0909], ["Li", "4e", 0.25, 0.0661, 0.574], ["P", "2b", 0.25, 0.75, 0.3838]], "relaxed_in": "r²SCAN+rVV10", "starting_structure": "a guess, made by putting other elements into another crystal's structure, with its cell estimated from like compounds, by learned potentials and a fit to DFT's volumes"}, "values": {"refractive_index_at_long_wavelengths": 2.46, "electronic_permittivity": 6.07, "refractive_index_at_589_nm": 2.9, "refractive_index_at_589_nm_by_polarisation": {"along a": 2.65, "along b": 2.85, "along c": 3.21}, "birefringence_at_long_wavelengths": 0.242, "birefringence_at_589_nm": 0.554, "abbe_number": null, "onset_of_direct_absorption_at_1_per_μm_eV": 1.7, "onset_above_band_gap_eV": 0.53, "onset_of_direct_absorption_at_10_per_μm_eV": 2.35, "direct_absorption_at_589_nm_per_μm": 8.1, "efficiency_of_an_ideal_solar_cell_0.5_μm_thick_by_direct_absorption_percent": 20.1}, "ground_state": {"method": "r²SCAN+rVV10", "program": "dft", "energy_above_hull_meV_per_atom": 0, "magnetic_order": "none"}, "notes_on_the_results": {"notes": ["Every transition is moved up by 0.28 eV, which makes the least direct gap 1.17 eV, as in HSE06. That is also its band gap.", "The transition across r²SCAN+rVV10's least direct gap, at Γ, is weak: its Kane energy 2|p|²/m is 0.26 eV, as a mean over polarisations (0.78 along a, 0.00 along b and 0.00 along c). The first transition at that point whose mean Kane energy is 1 eV or more lies 0.48 eV higher.", "Direct absorption that is under 1 per μm, but can still matter in a thick piece, begins at the least direct gap of 1.17 eV.", "Some polarisation reaches 1 per μm at 1.66 eV, and at 2.12 eV all of them do, a spread of 0.46 eV. By axis, it is first reached at 2.12 eV along a, 1.66 eV along b and 1.80 eV along c.", "Up to 8 eV, the mean ε₂, smoothed by 0.1 eV, has peaks of 7.0 at 3.8 eV and 8.9 at 4.5 eV.", "Light of 589 nm lies above the direct gap, so the index there is the real part of a complex one, which we haven't tested and which can change fast with the wavelength. The mean index doesn't rise from 656 nm to 486, where it is 2.89 and 2.82, so it has no Abbe number.", "Sunlight (AM1.5G) offers 41.4 mA/cm² above the band gap of 1.17 eV, of which a film 500 nm thick on a mirror, with no reflection at its front, absorbs 25.3. With only the radiative loss of a perfect absorber with that gap, a film's efficiency would be 20.1%.", "The remaining notes are on the crystal's structure and ground state.", "At its size, the gap in r²SCAN+rVV10 is typically 20 to 40% too narrow, by our tests, and can be under half the real one."]}, "run_times": {"this_property": ["HSE06 single point with band energies (8 atoms, 64 k-points, bands at 2 k-points): 11 s on 16 vCPUs (AMD EPYC).", "r²SCAN+rVV10 single point with independent-particle optics, 2 runs (8 atoms, 160 k-points): 37 s (1 k-point for the optics, 13 empty bands) and 5.5 min (38 empty bands, k·p interpolation between the k-points) on 4 vCPUs (Intel Xeon).", "Together these used 27 vCPU-minutes."]}}